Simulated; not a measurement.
{"series": "Responses to fields and strains: AlN with 6 X on cation sites and 6 Ti on cation sites, in a cell of 48 formula units, stress-free", "what_changes": "the element X", "about": "These values are gathered from the members' own records, and the series may have further members that aren't given here. A pair of members is compared in the methods that have both. The methods disagree on it if two put it in opposite orders, each by more than any stated margin, and it's otherwise too close to tell if one is within that margin. Signs are counted likewise. A percentage is null where the mean size is within the margin. Agreement between methods doesn't show that they're right.", "quantities": [{"quantity": "the wurtzite phase's static permittivity along c", "methods_and_checks": ["DFT, for one domain at 0 K, from structures that the learned potential PET-MAD proposed. Each functional has its own relaxations. Against measurements, the static permittivity of stress-free cells in r²SCAN+rVV10 had errors of −35 to +15% (9 values) in AlN and its alloys."], "members": [{"member": "Mg", "r²SCAN+rVV10": 11.41, "r²SCAN": 11.42, "PBEsol": 12.33, "LDA": 12.09, "HSE06": 11.3}, {"member": "Ca", "r²SCAN+rVV10": 11.61, "r²SCAN": 11.64, "PBEsol": 12.51, "LDA": 12.27, "HSE06": 11.49}, {"member": "Zn", "r²SCAN+rVV10": 12.0, "r²SCAN": 12.04, "PBEsol": 12.97, "LDA": 12.68, "HSE06": 11.86}, {"member": "Be", "r²SCAN+rVV10": 12.89, "r²SCAN": 12.92, "PBEsol": 13.84, "LDA": 13.62, "HSE06": 12.81}, {"member": "Sr", "r²SCAN+rVV10": 11.9, "r²SCAN": 11.96, "PBEsol": 12.81, "LDA": 12.56, "HSE06": 11.77}], "agreement": {"margin": 0.05, "all methods": {"on_each_member's_sign": {"agree": 5, "disagree": 0}, "on_each_pair's_order": {"agree": 10, "disagree": 0}}, "r²SCAN against r²SCAN+rVV10": {"on_each_member's_sign": {"agree": 5, "disagree": 0}, "on_each_pair's_order": {"agree": 10, "disagree": 0}, "mean_difference": 0.034, "mean_absolute_difference_as_percent_of_the_mean_size": 0.3, "mean_absolute_difference_in_changes_between_members_as_percent_of_their_mean_size": 3.3}, "PBEsol against r²SCAN+rVV10": {"on_each_member's_sign": {"agree": 5, "disagree": 0}, "on_each_pair's_order": {"agree": 10, "disagree": 0}, "mean_difference": 0.93, "mean_absolute_difference_as_percent_of_the_mean_size": 7.8, "mean_absolute_difference_in_changes_between_members_as_percent_of_their_mean_size": 5.4}, "LDA against r²SCAN+rVV10": {"on_each_member's_sign": {"agree": 5, "disagree": 0}, "on_each_pair's_order": {"agree": 10, "disagree": 0}, "mean_difference": 0.682, "mean_absolute_difference_as_percent_of_the_mean_size": 5.7, "mean_absolute_difference_in_changes_between_members_as_percent_of_their_mean_size": 4.8}, "HSE06 against r²SCAN+rVV10": {"on_each_member's_sign": {"agree": 5, "disagree": 0}, "on_each_pair's_order": {"agree": 10, "disagree": 0}, "mean_difference": -0.116, "mean_absolute_difference_as_percent_of_the_mean_size": 1.0, "mean_absolute_difference_in_changes_between_members_as_percent_of_their_mean_size": 4.2}}}, {"quantity": "the wurtzite phase's e33, in C/m²", "methods_and_checks": ["DFT, for one domain at 0 K, from structures that the learned potential PET-MAD proposed. Each functional has its own relaxations. Against measurements, the constants e of stress-free cells in r²SCAN+rVV10 had errors of −13 to +24% (14 values) in AlN and its alloys."], "members": [{"member": "Mg", "r²SCAN+rVV10": 1.96, "r²SCAN": 1.88, "PBEsol": 2.05, "LDA": 2.17, "HSE06": 1.93}, {"member": "Ca", "r²SCAN+rVV10": 1.68, "r²SCAN": 1.62, "PBEsol": 1.79, "LDA": 1.88, "HSE06": 1.66}, {"member": "Zn", "r²SCAN+rVV10": 1.75, "r²SCAN": 1.67, "PBEsol": 1.84, "LDA": 1.96, "HSE06": 1.71}, {"member": "Be", "r²SCAN+rVV10": 2.16, "r²SCAN": 2.06, "PBEsol": 2.33, "LDA": 2.5, "HSE06": 2.18}, {"member": "Sr", "r²SCAN+rVV10": 1.27, "r²SCAN": 1.21, "PBEsol": 1.37, "LDA": 1.44, "HSE06": 1.25}], "agreement": {"margin": 0.015, "all methods": {"on_each_member's_sign": {"agree": 5, "disagree": 0}, "on_each_pair's_order": {"agree": 10, "disagree": 0}}, "r²SCAN against r²SCAN+rVV10": {"on_each_member's_sign": {"agree": 5, "disagree": 0}, "on_each_pair's_order": {"agree": 10, "disagree": 0}, "mean_difference": -0.076, "mean_absolute_difference_as_percent_of_the_mean_size": 4.3, "mean_absolute_difference_in_changes_between_members_as_percent_of_their_mean_size": 4.9}, "PBEsol against r²SCAN+rVV10": {"on_each_member's_sign": {"agree": 5, "disagree": 0}, "on_each_pair's_order": {"agree": 10, "disagree": 0}, "mean_difference": 0.112, "mean_absolute_difference_as_percent_of_the_mean_size": 6.3, "mean_absolute_difference_in_changes_between_members_as_percent_of_their_mean_size": 8.7}, "LDA against r²SCAN+rVV10": {"on_each_member's_sign": {"agree": 5, "disagree": 0}, "on_each_pair's_order": {"agree": 10, "disagree": 0}, "mean_difference": 0.226, "mean_absolute_difference_as_percent_of_the_mean_size": 12.8, "mean_absolute_difference_in_changes_between_members_as_percent_of_their_mean_size": 17.0}, "HSE06 against r²SCAN+rVV10": {"on_each_member's_sign": {"agree": 5, "disagree": 0}, "on_each_pair's_order": {"agree": 10, "disagree": 0}, "mean_difference": -0.018, "mean_absolute_difference_as_percent_of_the_mean_size": 1.5, "mean_absolute_difference_in_changes_between_members_as_percent_of_their_mean_size": 6.3}}}, {"quantity": "the wurtzite phase's d33 with its plane clamped, in pm/V", "methods_and_checks": ["DFT, for one domain at 0 K, from structures that the learned potential PET-MAD proposed. Each functional has its own relaxations. Against measurements, the constants d of stress-free cells in r²SCAN+rVV10 had errors of −22 to +28% (9 values) in AlN and its alloys."], "members": [{"member": "Mg", "r²SCAN+rVV10": 7.14, "r²SCAN": 6.82, "PBEsol": 8.21, "LDA": 8.46, "HSE06": 7.04}, {"member": "Ca", "r²SCAN+rVV10": 6.31, "r²SCAN": 6.07, "PBEsol": 7.35, "LDA": 7.48, "HSE06": 6.24}, {"member": "Zn", "r²SCAN+rVV10": 5.77, "r²SCAN": 5.49, "PBEsol": 6.61, "LDA": 6.76, "HSE06": 5.68}, {"member": "Be", "r²SCAN+rVV10": 7.51, "r²SCAN": 7.17, "PBEsol": 8.98, "LDA": 9.31, "HSE06": 7.68}, {"member": "Sr", "r²SCAN+rVV10": 4.52, "r²SCAN": 4.34, "PBEsol": 5.31, "LDA": 5.33, "HSE06": 4.5}], "agreement": {"margin": 0.05, "all methods": {"on_each_member's_sign": {"agree": 5, "disagree": 0}, "on_each_pair's_order": {"agree": 10, "disagree": 0}}, "r²SCAN against r²SCAN+rVV10": {"on_each_member's_sign": {"agree": 5, "disagree": 0}, "on_each_pair's_order": {"agree": 10, "disagree": 0}, "mean_difference": -0.272, "mean_absolute_difference_as_percent_of_the_mean_size": 4.4, "mean_absolute_difference_in_changes_between_members_as_percent_of_their_mean_size": 5.4}, "PBEsol against r²SCAN+rVV10": {"on_each_member's_sign": {"agree": 5, "disagree": 0}, "on_each_pair's_order": {"agree": 10, "disagree": 0}, "mean_difference": 1.04, "mean_absolute_difference_as_percent_of_the_mean_size": 16.7, "mean_absolute_difference_in_changes_between_members_as_percent_of_their_mean_size": 21.6}, "LDA against r²SCAN+rVV10": {"on_each_member's_sign": {"agree": 5, "disagree": 0}, "on_each_pair's_order": {"agree": 10, "disagree": 0}, "mean_difference": 1.22, "mean_absolute_difference_as_percent_of_the_mean_size": 19.5, "mean_absolute_difference_in_changes_between_members_as_percent_of_their_mean_size": 31.4}, "HSE06 against r²SCAN+rVV10": {"on_each_member's_sign": {"agree": 5, "disagree": 0}, "on_each_pair's_order": {"agree": 10, "disagree": 0}, "mean_difference": -0.022, "mean_absolute_difference_as_percent_of_the_mean_size": 1.4, "mean_absolute_difference_in_changes_between_members_as_percent_of_their_mean_size": 8.3}}}, {"quantity": "the wurtzite phase's thickness coupling kt², in %", "methods_and_checks": ["DFT, for one domain at 0 K, from structures that the learned potential PET-MAD proposed. Each functional has its own relaxations. Against measurements, the coupling of stress-free cells in r²SCAN+rVV10 had errors of −4 to +94% (7 values) in AlN and its alloys."], "members": [{"member": "Mg", "r²SCAN+rVV10": 12.2, "r²SCAN": 11.3, "PBEsol": 13.4, "LDA": 14.7, "HSE06": 12.0}, {"member": "Ca", "r²SCAN+rVV10": 9.4, "r²SCAN": 8.7, "PBEsol": 10.6, "LDA": 11.5, "HSE06": 9.2}, {"member": "Zn", "r²SCAN+rVV10": 8.7, "r²SCAN": 7.9, "PBEsol": 9.6, "LDA": 10.6, "HSE06": 8.5}, {"member": "Be", "r²SCAN+rVV10": 12.4, "r²SCAN": 11.4, "PBEsol": 14.6, "LDA": 16.2, "HSE06": 12.8}, {"member": "Sr", "r²SCAN+rVV10": 5.2, "r²SCAN": 4.7, "PBEsol": 6.0, "LDA": 6.5, "HSE06": 5.1}], "agreement": {"margin": 0.15, "all methods": {"on_each_member's_sign": {"agree": 5, "disagree": 0}, "on_each_pair's_order": {"agree": 9, "disagree": 0, "too_close_to_tell": 1}}, "r²SCAN against r²SCAN+rVV10": {"on_each_member's_sign": {"agree": 5, "disagree": 0}, "on_each_pair's_order": {"agree": 9, "disagree": 0, "too_close_to_tell": 1}, "mean_difference": -0.78, "mean_absolute_difference_as_percent_of_the_mean_size": 8.1, "mean_absolute_difference_in_changes_between_members_as_percent_of_their_mean_size": 6.7}, "PBEsol against r²SCAN+rVV10": {"on_each_member's_sign": {"agree": 5, "disagree": 0}, "on_each_pair's_order": {"agree": 10, "disagree": 0}, "mean_difference": 1.26, "mean_absolute_difference_as_percent_of_the_mean_size": 13.2, "mean_absolute_difference_in_changes_between_members_as_percent_of_their_mean_size": 17.3}, "LDA against r²SCAN+rVV10": {"on_each_member's_sign": {"agree": 5, "disagree": 0}, "on_each_pair's_order": {"agree": 10, "disagree": 0}, "mean_difference": 2.32, "mean_absolute_difference_as_percent_of_the_mean_size": 24.2, "mean_absolute_difference_in_changes_between_members_as_percent_of_their_mean_size": 31.3}, "HSE06 against r²SCAN+rVV10": {"on_each_member's_sign": {"agree": 5, "disagree": 0}, "on_each_pair's_order": {"agree": 10, "disagree": 0}, "mean_difference": -0.06, "mean_absolute_difference_as_percent_of_the_mean_size": 2.3, "mean_absolute_difference_in_changes_between_members_as_percent_of_their_mean_size": 7.3}}}, {"quantity": "the wurtzite phase's C33, in GPa", "methods_and_checks": ["DFT, for one domain at 0 K, from structures that the learned potential PET-MAD proposed. Each functional has its own relaxations. Against measurements, the stiffness of stress-free cells in r²SCAN+rVV10 had errors of −16 to +14% (19 values) in AlN and its alloys."], "members": [{"member": "Mg", "r²SCAN+rVV10": 274.0, "r²SCAN": 276.0, "PBEsol": 250.0, "LDA": 257.0, "HSE06": 274.0}, {"member": "Ca", "r²SCAN+rVV10": 266.0, "r²SCAN": 267.0, "PBEsol": 243.0, "LDA": 252.0, "HSE06": 266.0}, {"member": "Zn", "r²SCAN+rVV10": 303.0, "r²SCAN": 304.0, "PBEsol": 279.0, "LDA": 290.0, "HSE06": 302.0}, {"member": "Be", "r²SCAN+rVV10": 287.0, "r²SCAN": 288.0, "PBEsol": 260.0, "LDA": 268.0, "HSE06": 283.0}, {"member": "Sr", "r²SCAN+rVV10": 280.0, "r²SCAN": 279.0, "PBEsol": 259.0, "LDA": 271.0, "HSE06": 279.0}], "agreement": {"margin": 1.5, "all methods": {"on_each_member's_sign": {"agree": 5, "disagree": 0}, "on_each_pair's_order": {"agree": 9, "disagree": 1}}, "r²SCAN against r²SCAN+rVV10": {"on_each_member's_sign": {"agree": 5, "disagree": 0}, "on_each_pair's_order": {"agree": 10, "disagree": 0}, "mean_difference": 0.8, "mean_absolute_difference_as_percent_of_the_mean_size": 0.4, "mean_absolute_difference_in_changes_between_members_as_percent_of_their_mean_size": 6.9}, "PBEsol against r²SCAN+rVV10": {"on_each_member's_sign": {"agree": 5, "disagree": 0}, "on_each_pair's_order": {"agree": 9, "disagree": 0, "too_close_to_tell": 1}, "mean_difference": -23.8, "mean_absolute_difference_as_percent_of_the_mean_size": 8.4, "mean_absolute_difference_in_changes_between_members_as_percent_of_their_mean_size": 14.9}, "LDA against r²SCAN+rVV10": {"on_each_member's_sign": {"agree": 5, "disagree": 0}, "on_each_pair's_order": {"agree": 9, "disagree": 1}, "mean_difference": -14.4, "mean_absolute_difference_as_percent_of_the_mean_size": 5.1, "mean_absolute_difference_in_changes_between_members_as_percent_of_their_mean_size": 27.6}, "HSE06 against r²SCAN+rVV10": {"on_each_member's_sign": {"agree": 5, "disagree": 0}, "on_each_pair's_order": {"agree": 10, "disagree": 0}, "mean_difference": -1.2, "mean_absolute_difference_as_percent_of_the_mean_size": 0.4, "mean_absolute_difference_in_changes_between_members_as_percent_of_their_mean_size": 10.3}}}]}